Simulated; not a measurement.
{"formula": "Ca3Ga2Si3", "space_group": "Cmcm", "property": "band gap", "method": {"name": "HSE06, without phonons or spin–orbit coupling", "program": "dft", "known_error": "In our tests HSE06 closed several narrow gaps, of up to 0.3 eV, and an optical one of 0.75 eV. A zero can also be false where the real crystal has a lower symmetry."}, "values": {"band_gap_eV": 0.0}, "structure": {"cell": {"a": 4.188, "b": 11.184, "c": 15.083}, "sites": [["Ca", "4c", 0, 0.045, 0.25], ["Ca", "8f", 0, 0.345, 0.1008], ["Ga", "8f", 0, 0.37, 0.6205], ["Si", "4c", 0, 0.766, 0.25], ["Si", "8f", 0, 0.0813, 0.0471]], "relaxed_in": "r²SCAN", "starting_structure": "a calculated one from the Alexandria database"}, "ground_state": {"method": "r²SCAN", "program": "dft", "energy_above_hull_meV_per_atom": 81, "band_gap_eV": 0.0, "magnetic_order": "none"}, "run_times": {"this_property": ["HSE06 single point with band energies (16 atoms, 54 k-points, bands at 11 k-points): 51 s on 16 vCPUs (Intel Xeon)."]}}